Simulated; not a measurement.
{"formula": "C7H5BrClNO2", "space_group": "P1", "property": "orbital make-up of the electronic states", "method": {"name": "r²SCAN+rVV10, with Löwdin's projections of the states", "program": "our DFT code", "known_error": "In our tests on 61 crystals, our DFT code and VASP agreed within 0.05 eV on a centre and 1 point on a share nine times in ten, but another choice of orbitals often changes a share by 10 to 60% of itself, and typically moves a centre by 0.1 eV, or by 0.3 for an early metal's d and 0.7 for a metal's p."}, "notes": ["Our DFT code projects the states on free atoms' orbitals, made orthogonal by Löwdin's method, and our own script averages over energy, so counts and shares are approximate.", "A shell's centre is the mean energy of the middle 80% of its filled states, over all its element's atoms, and its marks are the means around their 10% and 90% points. Its count includes its share of the bonds, so a formally empty shell has one too.", "What a shell has below the lowest energy that is counted, as in the 2s bands of N, O and F, is left out, so its count can be short.", "Energies are from the valence-band top, and states are counted down to −12 eV. A shell may have gaps between its marks, so its centre is a mean and needn't be a level. Weight in a distant band can pull a mark far out, and the centre too.", "The shares of the highest filled and the lowest empty state are means over any states that are degenerate with them. Those within 0.3 eV can differ, since a flatter band nearby can outweigh that state.", "The rest of the states lies in shells that aren't named, such as most elements' outer s, or in no orbital, as between the atoms.", "These states are calculated without spin–orbit coupling, which would split Br 4p.", "The remaining notes are on the crystal's structure and ground state.", "In a crystal of molecules, the gap in r²SCAN+rVV10 was typically 35 to 45% narrower than by G₀W₀ in our tests."], "structure": {"cell": {"a": 3.78, "b": 8.001, "c": 13.94, "alpha": 97.32, "beta": 95.95, "gamma": 99.02}, "sites": [["C", "1a", 0, 0, 0], ["C", "1a", 0.0042, 0.1802, 0.8799], ["C", "1a", 0.092, 0.4577, 0.5247], ["C", "1a", 0.1072, 0.3253, 0.5809], ["C", "1a", 0.2703, 0.6397, 0.5532], ["C", "1a", 0.4049, 0.8788, 0.6752], ["C", "1a", 0.5588, 0.5305, 0.0861], ["C", "1a", 0.6043, 0.6822, 0.1503], ["C", "1a", 0.7296, 0.2468, 0.4013], ["C", "1a", 0.7547, 0.8337, 0.1213], ["C", "1a", 0.7507, 0.1258, 0.4639], ["C", "1a", 0.8045, 0.6719, 0.9693], ["C", "1a", 0.8503, 0.8318, 0.0275], ["C", "1a", 0.9038, 0.4135, 0.4314], ["H", "1a", 0.2975, 0.2012, 0.8867], ["H", "1a", 0.2782, 0.9623, 0.6316], ["H", "1a", 0.3656, 0.9046, 0.7514], ["H", "1a", 0.4383, 0.4088, 0.105], ["H", "1a", 0.6147, -0.0059, 0.444], ["H", "1a", 0.6907, 0.8929, 0.6671], ["H", "1a", 0.7939, 0.954, 0.1695], ["H", "1a", 0.8922, 0.5106, 0.3843], ["H", "1a", 0.8893, 0.1687, 0.8042], ["H", "1a", 0.9165, 0.2844, 0.9245], ["O", "1a", 0.2093, 0.1091, 0.0557], ["O", "1a", 0.2338, 0.7026, 0.6438], ["O", "1a", 0.4232, 0.7209, 0.4971], ["O", "1a", 0.8701, 0.0185, 0.9105], ["N", "1a", 0.6649, 0.5273, 0.9975], ["N", "1a", 0.9437, 0.1661, 0.552], ["Br", "1a", 0.4712, 0.6845, 0.2772], ["Br", "1a", 0.4752, 0.1859, 0.2746], ["Cl", "1a", 0.3681, 0.3631, 0.6937], ["Cl", "1a", 0.9515, 0.6515, 0.8554]], "relaxed_in": "r²SCAN+rVV10", "starting_structure": "a measured one from the Crystallography Open Database"}, "values": {"filled_shells": {"C 2p": {"electrons_per_atom": 2.6, "centre_eV": -5.03, "lower_mark_eV": -9.3, "upper_mark_eV": -1.2}, "H 1s": {"electrons_per_atom": 0.7, "centre_eV": -5.17, "lower_mark_eV": -9.6, "upper_mark_eV": -2.2}, "O 2p": {"electrons_per_atom": 4.3, "centre_eV": -3.59, "lower_mark_eV": -7.2, "upper_mark_eV": -0.9}, "N 2p": {"electrons_per_atom": 3.5, "centre_eV": -3.29, "lower_mark_eV": -9.1, "upper_mark_eV": -0.5}, "Br 4p": {"electrons_per_atom": 5.0, "centre_eV": -1.85, "lower_mark_eV": -5.0, "upper_mark_eV": -0.1}, "Cl 3p": {"electrons_per_atom": 5.0, "centre_eV": -2.62, "lower_mark_eV": -6.1, "upper_mark_eV": -0.9}}, "shares_within_0.3_eV_of_the_valence_band_top_percent": {"C 2p": 44, "Br 4p": 35, "Cl 3p": 15, "N 2p": 3, "O 2p": 2, "the rest": 1}, "shares_within_0.3_eV_of_the_conduction_band_bottom_percent": {"C 2p": 75, "O 2p": 11, "N 2p": 8, "the rest": 5}, "shares_of_the_highest_filled_state_percent": {"C 2p": 49, "Br 4p": 25, "Cl 3p": 19, "N 2p": 4, "O 2p": 2, "the rest": 1}, "shares_of_the_lowest_empty_state_percent": {"C 2p": 70, "N 2p": 13, "O 2p": 9, "the rest": 7}}, "ground_state": {"method": "r²SCAN+rVV10", "program": "our DFT code", "energy_above_hull_meV_per_atom": 318, "magnetic_order": "none"}, "notes_on_the_results": {"notes": ["The remaining notes are on the crystal's structure and ground state.", "Its volume ends 7% smaller than in the measured structure from which it began. The calculation leaves out thermal and zero-point expansion."]}, "run_times": {"this_property": ["Our DFT code, r²SCAN+rVV10 single point with density of states (34 atoms, 84 k-points, 420-point k-mesh for the density of states): 2.4 min on 16 vCPUs (AMD EPYC)."]}}